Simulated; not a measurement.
{"formula": "Rb3Er3PaS8", "space_group": "R-3m", "property": "refractive index and optical absorption", "method": {"name": "r²SCAN+rVV10 by independent particles, moved to HSE06's gap, without excitons, local fields, phonons or spin–orbit coupling", "program": "our DFT code", "known_error": "We have no test on magnets or with 4f electrons held in the core, and in our tests on 54 other crystals with direct gaps over 1.2 eV, it missed the refractive index measured below the gap by 3% on average."}, "notes": ["Spin–orbit coupling, which is left out, splits a partly filled f shell, and may change the gap and this spectrum markedly.", "The onsets share the error of HSE06's gap. We have no test on such magnets, and in our tests on four magnetic dioxides of actinides HSE06 missed the measured gap by 0.3 eV on average.", "The remaining notes are on the crystal's structure and ground state.", "Few compounds of Pa have been made, so a missing competing phase is likelier than usual.", "Er is calculated as trivalent, with its 4f electrons held in the core, so their moment and levels are left out. Its PAW file is pslibrary's, regenerated with an added f projector that was set by agreement with VASP.", "A partly filled 5f shell has several states in r²SCAN, and a calculation can end in one that is up to 0.1 eV per atom above the lowest, with another gap and another ranking of the magnetic orders.", "r²SCAN puts the filled 5f levels of protactinium too high and the empty ones too low, so the real gap may be much wider than r²SCAN's.", "The ground state's values with spin–orbit coupling are our DFT code's without it, plus the changes that VASP finds in r²SCAN, since our DFT code can't add it with our PAW files that hold 4f electrons in the core.", "r²SCAN+rVV10 can choose the wrong magnetic order, or give one to a crystal that really has none."], "caution": "Some of these results are doubtful; see the notes after them.", "values": {"refractive_index_at_long_wavelengths": 2.09, "electronic_permittivity": 4.35, "refractive_index_at_589_nm": 2.22, "refractive_index_at_589_nm_by_polarisation": {"across c": 2.29, "along c": 2.07}, "birefringence_at_long_wavelengths": 0.121, "birefringence_at_589_nm": 0.225, "abbe_number": null, "onset_of_direct_absorption_at_1_per_μm_eV": 2.09, "onset_above_band_gap_eV": 0.22, "onset_of_direct_absorption_at_10_per_μm_eV": 4.67, "direct_absorption_at_589_nm_per_μm": 1.2, "efficiency_of_an_ideal_solar_cell_0.5_μm_thick_by_direct_absorption_percent": 14.1}, "structure": {"cell": {"a": 7.981, "c": 23.112}, "sites": [["Rb", "9d", 0.5, 0, 0.5], ["Er", "9e", 0.5, 0, 0], ["Pa", "3a", 0, 0, 0], ["S", "6c", 0, 0, 0.2701], ["S", "18h", 0.1675, 0.8325, 0.0634]], "relaxed_in": "r²SCAN+rVV10", "starting_structure": "a calculated one from the Alexandria database"}, "ground_state": {"method": "r²SCAN+rVV10", "program": "our DFT code", "energy_above_hull_meV_per_atom": 11, "magnetic_order_without_4f_moments": "antiferromagnetic", "kind_of_order_is_decided_in_this_method": false}, "notes_on_the_results": {"notes": ["Every transition is moved up by 1.29 eV, which makes the least direct gap 1.87 eV, as in HSE06. That is also its band gap.", "The transition across r²SCAN+rVV10's least direct gap is forbidden or nearly so: its Kane energy 2|p|²/m is under 0.01 eV. The first transition at that point whose mean Kane energy is 1 eV or more lies 2.69 eV higher.", "The polarisations' onsets lie close together: their spread, from where one reaches 1 per μm to where all do, is 0.07 eV.", "Up to 9 eV, the mean ε₂, smoothed by 0.1 eV, has peaks of 0.35 at 2.3 eV, 0.22 at 3.4 eV and 5.7 at 5.3 eV.", "Light of 589 nm lies above the direct gap, so the index there is the real part of a complex one, which we haven't tested and which can change fast with the wavelength. The mean index doesn't rise from 656 nm to 486, where it is 2.18 and 2.13, so it has no Abbe number.", "Sunlight (AM1.5G) offers 17.8 mA/cm² above the band gap of 1.87 eV, of which a film 500 nm thick on a mirror, with no reflection at its front, absorbs 9.8. With only the radiative loss of a perfect absorber with that gap, a film's efficiency would be 14.1%. That is as uncertain as the absorption near the edge.", "The shift exceeds the gap that it corrects, so the strength of the absorption near the edge is uncertain. Where that absorption is strong, the index is uncertain too, even at long wavelengths. In a magnet one shift for all transitions is crude, and those within an ion's own shell, which colour many such crystals, are missing. With Pa, spin–orbit coupling could lower the edge by anything from almost nothing to about 1.2 eV, and no value from this spectrum is corrected for that. If p, d or f levels of Pa form a band edge, spin–orbit coupling mixes them, which can brighten a weak or forbidden transition, though not one that parity forbids. The 4f electrons of Er are held in the core, so every transition from or to them is missing, and the real crystal can absorb light below these onsets. r²SCAN+rVV10 misplaces the f levels of Pa, so the transitions from or to them are unreliable.", "The order of its spins splits polarisations that the given structure makes alike, so the spread of the onsets is unsure, and the birefringence may owe something to that order.", "The remaining notes are on the crystal's structure and ground state.", "The ground state's moments on protactinium are the spins alone, without the orbital moments that spin–orbit coupling brings. The real moments on protactinium, and their order, may be quite different, or they may vanish.", "The magnetic order is undecided, since the lowest states are too close to rank with confidence. The spins lie 8.0 Å or more apart and hardly couple, so they would be paramagnetic at all but the lowest temperatures.", "The gap depends on the order: in r²SCAN+rVV10 and on the same k-points, another state, with a net moment of 1.0 μB per formula unit, has a gap that is 0.06 eV narrower.", "The ground state's band edges weren't searched for again with spin–orbit coupling, so its gap with that may be too wide."]}, "run_times": {"this_property": ["Our DFT code, HSE06 single point with band energies, 2 runs (30 atoms, 15 k-points, bands at 5 k-points, spin-polarised): 12 to 28 min each on 32 vCPUs (Intel Xeon).", "Our DFT code, PBEsol+U single point, 2 runs (30 atoms, 4 k-points, spin-polarised): 33 s to 5.1 min each on 4 vCPUs (Intel Xeon).", "Our DFT code, PBEsol+U search for the lowest filling of the orbitals (30 atoms, 4 k-points, spin-polarised, light settings): 51 s on 4 vCPUs (Intel Xeon).", "Our DFT code, r²SCAN+rVV10 single point with independent-particle optics, 2 runs (30 atoms, 64 k-points, spin-polarised): 3.1 min (1 k-point for the optics, 100 empty bands) and 81 min (204 empty bands, k·p interpolation between the k-points) on 16 vCPUs (Intel Xeon).", "Together these used 44 vCPU-hours."]}}